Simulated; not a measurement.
{"formula": "Zr2Co6B", "space_group": "Fm-3m", "property": "magnetic ground state among collinear orders", "method": {"name": "r²SCAN", "program": "dft", "known_error": "On metals of V to Ni other than oxides and halides in our tests, it told rightly whether a magnet has a net moment or is an antiferromagnet in 82 of 96, made strong magnets' net moments 14% too large on average, and gave moments to 13 of 22 that have no magnetic order. Its competing phases and elements may have used any of our builds. Put on one zero, their energies agreed within 0.13 meV per atom in nine of ten, but about one magnetic run in fifty ended in another state."}, "notes": ["The moments are spins alone, and a site's is that within a sphere whose radius is about 0.4 of its atom's shortest bond.", "Moments that are too large can reverse the polarisation's sign, as they do in iron.", "r²SCAN puts the magnetic metals Cr, Fe and Co too low in energy beside many of their compounds, so one that has been made can seem unstable, most of all where that element is among its competing phases.", "In our tests r²SCAN made most magnetic metals' net moments too large, a few by over half. A weak moment can be several times too large, and even a large one may not be real."], "caution": "Some of these results are doubtful; see the notes after them.", "values": {"magnetic_order": "ferromagnetic", "kind_of_order_is_decided_in_this_method": true, "net_moment_μB_per_formula_unit": 2.87, "magnetisation_T": 0.31, "site_moments_μB": {"Zr": -0.23, "Co": 0.71, "B": -0.06}, "spin_polarisation_at_fermi_level_percent": -85, "list_of_orders": [{"order": "parallel spins", "energy_meV_per_magnetic_atom": 0}, {"order": "spins opposed in none of the Co–Co pairs at 2.55 Å and half at 2.77 Å", "energy_meV_per_magnetic_atom": 18.9}, {"order": "spins opposed in none of the Co–Co pairs at 2.55 Å and 2/3 at 2.77 Å", "energy_meV_per_magnetic_atom": 37}, {"order": "spins opposed in half of the Co–Co pairs at 2.55 Å and none at 2.77 Å", "energy_meV_per_magnetic_atom": 45}]}, "structure": {"cell": {"a": 7.522}, "sites": [["Zr", "8c", 0.25, 0.25, 0.25], ["Co", "24e", 0.2607, 0, 0], ["B", "4a", 0, 0, 0]], "relaxed_in": "r²SCAN", "starting_structure": "a calculated one, made by putting other elements into a structure from the Materials Project or the Crystallography Open Database and relaxing it with the learned potential PET-OMat"}, "ground_state": {"method": "r²SCAN", "program": "dft", "energy_above_hull_meV_per_atom": 87}, "notes_on_the_results": {"notes": ["By their coarse meshes of k-points, the list's energies can be several meV off.", "The polarisation is averaged over about 0.1 eV, and is negative since it favours the minority spin.", "This is the lowest state found from 11 collinear starts. The list's distances and energies, per Co, are from rougher runs with fewer k-points, on the structure relaxed from parallel spins. With the two compared states relaxed and with the full k-points, the best other state lies 16.8 meV per Co higher. The best other state turns over less often than the simplest orders do, as with two layers up and two down, or unevenly, as with one spin in four. Against parallel spins, the lowest of the simplest lies at +61 meV per Co with the full k-points. The list leaves out further states, from +61 up."]}}